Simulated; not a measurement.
{"formula": "LaGdN2", "space_group": "R-3m", "property": "refractive index and optical absorption", "method": {"name": "r²SCAN by independent particles, moved to HSE06's gap, without excitons, local fields, phonons or spin–orbit coupling", "program": "dft", "known_error": "We have no test on magnets, and in our tests on 54 other crystals with direct gaps over 1.2 eV, it missed the refractive index measured below the gap by 3% on average."}, "notes": ["In a magnet one shift for all transitions is crude, and those within an ion's own shell, which colour many such crystals, are missing. r²SCAN misplaces the f levels of La and Gd, so the transitions from or to them are unreliable.", "The remaining notes are on the crystal's structure and ground state.", "r²SCAN can choose the wrong magnetic order, or give one to a crystal that really has none."], "caution": "The crystal's structure or ground state is in some doubt; see the notes after the results.", "values": {"refractive_index_at_long_wavelengths": 3.25, "electronic_permittivity": 10.5, "refractive_index_at_589_nm": 2.64, "refractive_index_at_589_nm_by_polarisation": {"across c": 2.58, "along c": 2.76}, "birefringence_at_long_wavelengths": 0.033, "birefringence_at_589_nm": 0.178, "abbe_number": null, "onset_of_direct_absorption_at_1_per_μm_eV": 0.93, "onset_above_band_gap_eV": 0.02, "onset_of_direct_absorption_at_10_per_μm_eV": 1.08, "direct_absorption_at_589_nm_per_μm": 19, "efficiency_of_an_ideal_solar_cell_0.5_μm_thick_by_direct_absorption_percent": 29.6}, "structure": {"cell": {"a": 3.629, "c": 17.873}, "sites": [["La", "3a", 0, 0, 0], ["Gd", "3b", 0, 0, 0.5], ["N", "6c", 0, 0, 0.2459]], "relaxed_in": "r²SCAN", "starting_structure": "a calculated one from the Materials Project"}, "ground_state": {"method": "r²SCAN", "program": "dft", "energy_above_hull_meV_per_atom": 35, "magnetic_order": "antiferromagnetic", "kind_of_order_is_decided_in_this_method": false}, "notes_on_the_results": {"notes": ["Every transition is moved up by 0.46 eV, which makes the least direct gap 0.93 eV, as in HSE06. The band gap in HSE06 is 0.91 eV, and without phonons nothing is absorbed between the two.", "The transition across r²SCAN's least direct gap is allowed: its Kane energy 2|p|²/m is 1.82 eV, as a mean over polarisations. That is summed over the 2 transitions within about 0.03 eV of the lowest.", "The polarisations' onsets lie close together: their spread, from where one reaches 1 per μm to where all do, is 0.01 eV.", "Up to 8 eV, the mean ε₂, smoothed by 0.1 eV, has peaks of 7.1 at 1.3 eV and 6.7 at 6.5 eV.", "Light of 589 nm lies above the direct gap, so the index there is the real part of a complex one, which we haven't tested and which can change fast with the wavelength. The mean index doesn't rise from 656 nm to 486, where it is 2.73 and 2.65, so it has no Abbe number.", "Sunlight (AM1.5G) offers 52.1 mA/cm² above the band gap of 0.91 eV, of which a film 500 nm thick on a mirror, with no reflection at its front, absorbs 51.6. With only the radiative loss of a perfect absorber with that gap, a film's efficiency would be 29.6%.", "The onsets share the error of HSE06's gap. In our tests on 27 semiconductors to which it gave under 1 eV, HSE06 missed the measured gap by 0.2 eV on average.", "The remaining notes are on the crystal's structure and ground state.", "Learned potentials relaxed some other structures of this formula and put them higher, and DFT didn't calculate them, so one may still be lower.", "The magnetic order is undecided, since the lowest states are too close to rank with confidence.", "In r²SCAN, a gap as narrow as this crystal's is often half the real one, or less."]}, "run_times": {"this_property": ["HSE06 single point with band energies, 2 runs (8 atoms, 64 k-points, bands at 2 k-points, spin-polarised): 42 to 47 s each on 16 vCPUs (Intel Xeon).", "PBEsol+U single point, 2 runs (8 atoms, 16 k-points, spin-polarised): 6 to 10 s each on 4 vCPUs (Intel Xeon).", "PBEsol+U search for the lowest filling of the orbitals (8 atoms, 16 k-points, spin-polarised, light settings): 6 s on 4 vCPUs (Intel Xeon).", "r²SCAN single point with independent-particle optics (8 atoms, 338 k-points, 169-point k-mesh for the optics, 115 bands, k·p interpolation between the k-points, spin-polarised): 2.1 min on 4 vCPUs (Intel Xeon).", "r²SCAN single point with independent-particle optics (8 atoms, 338 k-points, 1 k-point for the optics, 59 empty bands, spin-polarised): 2.4 min on 4 vCPUs (Intel Xeon).", "Together these used 43 vCPU-minutes."]}}